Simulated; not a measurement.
{"formula": "Ag2SiSe3", "space_group": "P2_1/c", "property": "point defect", "of": {"defect": "Ag vacancy", "site": ["Ag", "4e", 0.266, 0.5412, 0.7605]}, "method": {"name": "r²SCAN supercell at one k-point, searched from several starting structures in PBEsol, corrected for its size, and set against HSE06's band edges", "program": "VASP 6.6.1, with our DFT code for the band edges and the permittivity, and pydefect 0.10.1 for the correction"}, "notes": ["The remaining notes are on the crystal's structure and ground state.", "r²SCAN puts Cu's and Ag's filled d levels too high, so such a compound's gap is typically 0.6 to 1.1 eV too narrow, and can close."], "caution": "Some of these results are doubtful; see the notes after them.", "values": {"host_band_gap_eV": 1.68, "stable_charges": [0, -1], "transition_levels": [{"charges": "0/-1", "above_valence_band_eV": 0.13, "below_conduction_band_eV": 1.55, "kind": "shallow acceptor"}], "formation_energy_with_fermi_level_at_valence_band_top_eV": {"0": 0.68, "-1": 0.81}, "formation_energy_with_fermi_level_in_mid_gap_eV": -0.03, "growth_for_these_energies": {"favours_the_defect": "most", "chemical_potentials_from_elements_at_0_K_eV": {"Ag": -0.27}, "in_equilibrium_with": ["the phases into which the crystal would decompose, in its place", "elemental Se", "solid Ag₈SiSe₆ from Alexandria", "solid SiSe₂ (structure by analogy)"]}, "opposite_growth": {"chemical_potentials_from_elements_at_0_K_eV": {"Ag": 0.0}, "in_equilibrium_with": ["the phases into which the crystal would decompose, in its place", "elemental Ag"], "adds_to_formation_energy_eV": 0.27}}, "structure": {"cell": {"a": 6.865, "b": 6.967, "c": 13.838, "beta": 117.86}, "sites": [["Ag", "4e", 0.013, 0.1344, 0.3654], ["Ag", "4e", 0.266, 0.5412, 0.7605], ["Si", "4e", 0.341, 0.6551, 0.4993], ["Se", "4e", 0.0387, 0.7473, 0.8476], ["Se", "4e", 0.3448, 0.1772, 0.0239], ["Se", "4e", 0.3874, 0.6964, 0.1523]], "relaxed_in": "r²SCAN", "starting_structure": "a guess, made by putting other elements into another crystal's structure, and relaxing or resizing it with learned potentials"}, "ground_state": {"method": "r²SCAN", "program": "our DFT code", "energy_above_hull_meV_per_atom": 18, "magnetic_order": "none"}, "notes_on_the_results": {"notes": ["Charges from +1 to −1 were calculated, in a supercell of 48 atoms whose images lie 9.8 Å apart. There, at one mean-value k-point, away from Γ, VASP relaxed ten defect structures with PBEsol, and then, with r²SCAN, the best at each charge that the defect held. A relaxation stops, often at its first step in the second functional, once it is predicted to gain under 4 meV more in the first or 8 meV in the second, and that gain is counted. One that runs out of steps may have up to 50 meV left. The size correction (after Kumagai and Oba) uses a static permittivity of 10.3 to 12.2 by axis. Of two sites it is on the one that is lowest at a charge of −1, by 0.07 eV in PBEsol. Its other charges were started only there, and on another site its levels may differ.", "Aligned by the mean electrostatic potential, HSE06's valence-band top lies 0.39 eV below r²SCAN's, and its conduction-band bottom 0.18 eV above r²SCAN's, whose gap is 1.11 eV with the supercell's settings. Unless it is said below, a deep level stays put while those edges move, so its depth changes by that edge's shift.", "The level (0/−1) is shallow: no deeper state of its hole was found by a search that began in PBEsol, and a hydrogen-like model with a calculated band mass of 1.2 free-electron masses binds it by roughly 0.13 eV.", "At a charge of −1, its 4 nearest Se (at first 2.68 to 2.81 Å away) move about 0.05 Å inwards, and its 2 nearest Ag (at first 2.95 to 3.00 Å away) move about 0.1 Å inwards.", "These energies put the crystal 18 meV per atom above its competing phases of other formulas, which is within the functional's error, so it is taken as level with them, which narrows the chemical potentials' range or fixes them.", "With the Fermi level at the valence-band top, the formation energy is 1.05 eV at a charge of +1. By these runs that charge is never stable, and in a larger cell the defect may not keep it.", "With the Fermi level less than 0.87 eV below the conduction-band bottom its energy is below zero, so it would form until it had pushed the Fermi level back.", "The remaining notes are on the crystal's structure and ground state.", "An estimate puts this formula's other structure higher. It rests on a stored DFT result in our DFT code's r²SCAN+rVV10, shifted by a fit to the scale of our DFT code's r²SCAN. Only the shift depends on a structure that a learned potential relaxed."], "on_the_method": {"known_error": "This sort of defect wasn't checked systematically, but donors' levels deeper than 0.1 eV were 0.4 eV from measured ones on average, and anion vacancies' 0.6 eV; formation energies were 0.5 eV off for Schottky and Frenkel pairs, nearly all in halides, and a like calculation of neutral oxygen vacancies was 0.8 eV off."}}, "run_times": {"this_property": ["Our DFT code, r²SCAN single point (24 atoms, 18 k-points): 22 s on 4 vCPUs (AMD EPYC).", "Our DFT code, HSE06 single point with band energies (24 atoms, 36 k-points, bands at 3 k-points): 8.3 min on 32 vCPUs (AMD EPYC).", "Our DFT code, r²SCAN single point with band energies (24 atoms, 36 k-points, bands at 4 k-points): 13 s on 16 vCPUs (AMD EPYC).", "Our DFT code, r²SCAN DFPT Γ-point phonons, permittivity and Born charges with their ground state (24 atoms, 48 k-points, further k-points of its own for the field's response): 8.9 min on 16 vCPUs (AMD EPYC).", "pydefect, finite-size charge corrections, 10 runs: 2 to 4 s each on 4 vCPUs, summing to 31 s.", "Its runs, timed or not, include those on the perfect crystal, and any on an element, but not those behind its hull of competing phases."]}}